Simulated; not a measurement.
{"property": "capture of carriers at a defect's level", "host": "α-quartz SiO₂", "formula": "SiO2", "space_group": "P3_221", "defect": "Hg on a site of Si", "symbol": "Hg_Si", "level": "(-1/-2)", "method": "Every value is calculated by DFT, and not measured, in our plane-wave PAW DFT code. Each is under its method's name: the screened hybrid HSE06; DD-r²SCAN, which is r²SCAN with a share of 1/ε∞ = 0.417 of unscreened exact exchange; the middle-range hybrid HISS; or plain r²SCAN, whose gap is too narrow. The cell has 144 sites, on r²SCAN's lattice, with one mean-value k-point and smooth cutoffs centred on 510 eV (HSE06 and HISS) and 540 eV (DD-r²SCAN and r²SCAN). Each charge's start came from a search of many sites, shapes and spins in r²SCAN and HSE06. HSE06 relaxed those starts. To find two states that a downhill path joins, one charge's structure is then given the other charge and relaxed. Each method relaxed both states at those spins, and followed each along the line through the minima, with closed shells kept unpolarised. Lower electronic states were searched for at both minima's structures, and not at the other points. The points take a looser SCF tolerance than the default, which moved a test's energy by under 0.2 meV. Where the carrier leaves its orbital on the defect, the difference of the two curves is extended as a straight line. Levels have Kumagai and Oba's correction (Phys. Rev. B 89, 195205), and count from that method's own band edges. The ions beyond the cell are added, as a second vibration that a point charge displaces, to the relaxation energies, Huang–Rhys factors, light, barriers and cross-sections. Cross-sections follow Alkauskas, Yan and Van de Walle (Phys. Rev. B 90, 075202), on each method's anharmonic curves. All take HSE06's electron–phonon coupling with the bands within 26 meV of the edge, uncorrected for the cell's charge, and a point charge's Sommerfeld factor at HSE06's harmonic mean mass. That analysis is by our own code. There is no spin–orbit coupling, dispersion term, vibrational entropy or narrowing of the gap by vibrations.", "lab_check": {"result": "This kind missed most of the marks that were set before it was compared with measurements. Only its levels passed. The figures are HSE06's, mostly for Si, Ge and GaN, and no gate oxide or silicon nitride was checked.", "levels": "Passed in HSE06 and DD-r²SCAN, and missed in the other two. 55 of 57 were found, and missed by 0.13 eV on average (10% of the gap), and by up to 0.67. DD-r²SCAN's missed by 0.13, HISS's by 0.18 and r²SCAN's by 0.28. Differences within a host missed by 0.14 eV, which is 90% of their mean size, though those over 0.2 eV had the right sign in 93% of pairs. The only three in oxides (Ga₂O₃ and ZnO) were all about 0.4 eV too shallow (34 to 71% of their depth). HSE06's gaps of GaN and AlN are 8% too narrow, and the other hybrids' 5 to 16% too wide. Oxides' gaps may be further off.", "relaxation_energies": "Missed. 20 were too large by 0.17 eV on average (53% of the measured mean), as an offset and not a factor, and the other hybrids' were larger still. In GaN about 0.07 eV of that comes from how the measured ones are defined. Changes within a host were good to 28%, and those over 0.1 eV had the right sign in 96% of pairs. Ten phonon energies were 37% too low, largely as they leave out the ions beyond the cell.", "light": "Missed. All 16 energies were too low, by 0.45 eV on average (17%; DD-r²SCAN's missed by 12% and HISS's by 11%) and by up to 1.3 in ZnO, though changes over 0.2 eV within a host all had the right sign. Ten widths in GaN were within 11% on average, but their order was unreliable.", "cross_sections": "Missed badly. 30 of 44 got a value. The 16 that release under three times their relaxation energy were off by a median factor of 10, and by up to 10⁵. The other 14 were off by a median factor of about 6,000, and by up to 10¹⁰ or more, nearly all too low, as were all 7 at attractive centres.", "barriers": "Missed. The cross-sections' own had a value for only 11, which missed by 0.02 eV on average, or as much as their size. Of the 16 classical barriers on the curves, 8 were under 0.1 eV, and the rest were 0.12 to 2.3 eV. So a high barrier or a small cross-section here doesn't show that the real capture is slow."}, "known_error": "A random sample, of 69 levels of 25 defects, was repeated in HSE06 in a cell about twice as large, at one k-point. In gaps over 2 eV the levels moved by 0.3% of the gap on average, the relaxation energies by 1.5% of their mean and the barriers by 5% of theirs. In narrower gaps those were 1.3%, 7% and 27%, the last mostly in a few cases. Cross-sections typically moved under twofold, but at worst by over 10⁵ (in Ge). By the later, fuller set of those repeats, about one in nine distances between the minima, and one in seven Huang–Rhys factors, moved by 10% or more. Searching 26 crossings in all coordinates changed their barriers by about 20% of their mean, and lowered 5 by over 0.1 eV. In a small cell, VASP's HSE06 repeated 172 sums of the two relaxation energies to 0.3% of their mean in the wider gaps, and to 0.5% in the narrower. In one more it ended in another electronic state, and was 55% higher. A barrier that rests on an extended curve is rough. Searching 47 defects again, with three times the random moves, found a state that was over 0.1 eV lower at 5 of their 154 stable charges (3%), all in oxides.", "definitions": "Q is the mass-weighted distance along the straight line from the higher charge's minimum (x = 0) to the lower's (x = 1). A charge's relaxation energy is its energy at the other's structure above its own minimum. Its phonon energy is from the cell's curvature along Q about that minimum, and its Huang–Rhys factor counts the phonons in its relaxation. A barrier on the curves is the least classical energy at which the two states meet, with the carrier at its band's edge. Tunnelling or a crossing off the line can make a real activation energy far lower, and a repulsive centre's field adds to it. Marcus's is (released − λ)²/4λ, for the mean relaxation energy λ, where the two are within twofold. A capture is inverted if it releases more than the final charge's relaxation energy. Light's energies are vertical ones, between the level and that band's edge. They're given where they lie in the gap and both charges keep the carrier on the defect, and don't show that it glows. A width is at half height, for a Gaussian. It takes one vibration along the line for all those in the cell, and so is narrower than they would give wherever soft and stiff ones both take part. A cross-section is for direct capture by many phonons alone, into one final structure, and is the coefficient over √(3kT/m), with the density-of-states mass. It leaves out capture through excited or hydrogen-like states, other vibrations, Auger capture and light, so a real one can be far larger. The carrier is taken to be in its band, though many oxides trap holes by themselves. A host's atom between the sites, with an empty site beside it, has sometimes just swung aside by about 1 Å, with its bonds whole. A small v is a vacancy.", "notes_with_values_in_HSE06_unless_they_name_another_method": ["Some of these results are doubtful; see the notes after them."], "band_gap_eV": {"HSE06": 7.82, "DD-r²SCAN": 10.58, "HISS": 8.97, "r²SCAN": 6.61}, "level_above_valence_band_eV": {"HSE06": 3.68, "DD-r²SCAN": 5.48, "HISS": 4.18, "r²SCAN": 3.09}, "distance_between_the_minima_u½Å": {"HSE06": 4.76, "DD-r²SCAN": 8.41, "HISS": 5.65, "r²SCAN": 3.67}, "longest_move_of_an_atom_Å": {"HSE06": 0.53, "DD-r²SCAN": 0.48, "HISS": 0.66, "r²SCAN": 0.33}, "part_of_each_relaxation_energy_from_ions_beyond_the_cell_eV": 0.33, "states": [{"charge": -1, "net_spin_μB": 1, "structure_in_HSE06": "One Hg lies on a 4-fold site of Si, with 4 O at 2.01 to 2.15 Å.", "relaxation_energy_eV": {"HSE06": 0.92, "DD-r²SCAN": 1.42, "HISS": 1.06, "r²SCAN": 0.8}, "phonon_energy_meV": {"HSE06": 16, "DD-r²SCAN": 14, "HISS": 16, "r²SCAN": 18}, "Huang_Rhys_factor": {"HSE06": 40.0, "DD-r²SCAN": 78.0, "HISS": 48.0, "r²SCAN": 29.0}}, {"charge": -2, "net_spin_μB": 0, "structure_in_HSE06": "One Hg lies on a 4-fold site of Si, with 4 O at 2.11 to 2.21 Å.", "relaxation_energy_eV": {"HSE06": 1.01, "DD-r²SCAN": 1.66, "HISS": 1.26, "r²SCAN": 0.85}, "phonon_energy_meV": {"HSE06": 18, "DD-r²SCAN": 15, "HISS": 19, "r²SCAN": 19}, "Huang_Rhys_factor": {"HSE06": 41.0, "DD-r²SCAN": 93.0, "HISS": 52.0, "r²SCAN": 31.0}}], "electron_capture": {"reaction": "Hg_Si(-1) + e⁻ → Hg_Si(-2)", "centre": "repulsive", "energy_released_eV": {"HSE06": 4.14, "DD-r²SCAN": 5.1, "HISS": 4.79, "r²SCAN": 3.51}, "barrier_on_the_curves_eV": {"HSE06": "over 2.5", "DD-r²SCAN": "over 2.5", "HISS": "over 2.5"}, "Marcus's_barrier_eV": {"HSE06": "over 2.5", "DD-r²SCAN": 2.07, "HISS": "over 2.5", "r²SCAN": 2.18}, "emitted_light_eV": {"HSE06": 3.13, "DD-r²SCAN": 3.45, "HISS": 3.54, "r²SCAN": 2.66}, "its_width_at_0_K_eV": {"HSE06": 0.53, "DD-r²SCAN": 0.56, "HISS": 0.54, "r²SCAN": 0.53}, "absorbed_light_that_frees_the_carrier_eV": {"HSE06": 5.06, "DD-r²SCAN": 6.52, "HISS": 5.85, "r²SCAN": 4.31}, "doubts_on_the_cross_section": "In HSE06 the capture releases over three times its relaxation energy, where one vibration gives far too little, and other routes usually take over. A point charge overstates the repulsion of so heavy or weakly screened a carrier.", "direct_multiphonon_cross_section_at_300_K_cm²": {"HSE06": "under 1e-24", "HISS": "under 1e-24", "r²SCAN": "under 1e-24"}, "in_HSE06": {"coupling_eV_per_u½Å": 0.034, "coupling_taken_at": "Hg_Si(-2)", "Sommerfeld_factor_at_300_K": 3.5e-05}}, "hole_capture": {"reaction": "Hg_Si(-2) + h⁺ → Hg_Si(-1)", "centre": "attractive", "energy_released_eV": {"HSE06": 3.68, "DD-r²SCAN": 5.48, "HISS": 4.18, "r²SCAN": 3.09}, "barrier_rests_on_an_extended_curve_in": "HSE06, DD-r²SCAN, HISS and r²SCAN", "barrier_on_the_curves_eV": {"HSE06": "over 2.5", "DD-r²SCAN": "over 2.5", "HISS": "over 2.5"}, "Marcus's_barrier_eV": {"HSE06": 1.92, "DD-r²SCAN": "over 2.5", "HISS": 1.98, "r²SCAN": 1.55}, "emitted_light_eV": {"HSE06": 2.76, "DD-r²SCAN": 4.06, "HISS": 3.12, "r²SCAN": 2.29}, "its_width_at_0_K_eV": {"HSE06": 0.52, "DD-r²SCAN": 0.52, "HISS": 0.52, "r²SCAN": 0.52}, "absorbed_light_that_frees_the_carrier_eV": {"HSE06": 4.69, "DD-r²SCAN": 7.13, "HISS": 5.44, "r²SCAN": 3.95}, "doubts_on_the_cross_section": "In HSE06 the capture releases over three times its relaxation energy, where one vibration gives far too little, and other routes usually take over. An attractive centre often captures much faster through its hydrogen-like states.", "direct_multiphonon_cross_section_at_300_K_cm²": {"HSE06": "under 1e-24", "HISS": "under 1e-24", "r²SCAN": 1.7e-22}, "in_HSE06": {"coupling_eV_per_u½Å": 0.014, "coupling_taken_at": "Hg_Si(-1)", "Sommerfeld_factor_at_300_K": 130.0}}, "agreement_between_methods": {"the_level_lies": {"in the gap's lower half": "HSE06, HISS and r²SCAN", "in the gap's upper half": "DD-r²SCAN"}, "the_lower_barrier_on_the_curves_is": {"neither, within 0.05 eV or both too high": "HSE06, DD-r²SCAN and HISS", "the hole's": "r²SCAN"}, "the_electron's_capture_is": {"inverted": "HSE06, DD-r²SCAN, HISS and r²SCAN"}, "the_hole's_capture_is": {"inverted": "HSE06, DD-r²SCAN, HISS and r²SCAN"}, "range_of_λ_among_the_hybrids_as_percent_of_its_mean": 47}, "atoms_in_HSE06": {"orbital_that_takes_the_carrier": "By Löwdin's projections at x = 0.4 and one k-point, which can make like atoms differ, it has 24% on Hg1 (mostly d), 23% on O3 (mostly p), 16% on O4 (mostly p), 14% on O1 (mostly p) and 11% on O2 (mostly p), and 0% on the half of the atoms that is furthest from the defect.", "bonds_and_near_distances_that_change_most_Å_from_-1_to_-2": ["O1–Hg1 2.012 → 2.118", "O2–Hg1 2.018 → 2.109", "O3–Hg1 2.146 → 2.215", "Si3–O3 1.591 → 1.546", "O1–Si2 1.593 → 1.558", "Si1–O2 1.596 → 1.561"], "columns": "atom | place at x = 0, in Å from the defect's middle | move to x = 1, in Å | moments at x = 0 and 1, in μB | Bader charges likewise", "nearest_atoms": ["Hg1 | 0.00 0.00 0.00 | 0.10 -0.01 0.09 | 0.27 0.00 | 1.33 1.14", "O1 | 0.08 1.59 -1.22 | -0.28 0.26 0.37 | 0.12 0.00 | -1.34 -1.49", "O2 | -0.81 -1.11 1.48 | -0.11 -0.05 0.06 | 0.10 0.00 | -1.35 -1.47", "O3 | -0.17 -1.57 -1.45 | 0.20 0.14 -0.16 | 0.23 0.00 | -1.34 -1.53", "O4 | 2.00 0.43 0.66 | 0.22 -0.10 -0.16 | 0.17 0.00 | -1.40 -1.52", "Si1 | -2.28 -0.63 1.89 | -0.06 0.02 -0.01 | 0.01 0.00 | 3.33 3.32", "Si2 | -1.25 1.91 -2.04 | -0.08 0.08 0.12 | 0.01 0.00 | 3.33 3.32", "Si3 | 1.04 -2.53 -1.83 | 0.06 0.03 -0.07 | 0.02 0.00 | 3.33 3.32"]}, "curves_in_HSE06": {"columns": "x | Q in u½Å | the cell's energy in eV above its own minimum, of Hg_Si(-1) | of Hg_Si(-2). Brackets mark a point that the curve leaves out, as one charge's electrons are changing their state there or before it, and a dash one that wasn't obtained.", "points": ["-1.55 | -7.36 | 2.627 | 4.774", "-1.20 | -5.70 | 1.434 | 3.344", "-0.85 | -4.03 | 0.644 | 2.257", "-0.47 | -2.23 | 0.174 | 1.402", "0.00 | 0.00 | 0.000 | 0.673", "0.20 | 0.95 | 0.026 | 0.445", "0.40 | 1.90 | 0.100 | 0.261", "0.60 | 2.85 | 0.218 | 0.122", "0.80 | 3.80 | 0.380 | 0.032", "1.00 | 4.76 | 0.590 | 0.000", "1.42 | 6.77 | 1.224 | 0.171", "1.78 | 8.45 | 2.005 | 0.634", "2.12 | 10.07 | (2.979) | 1.429", "2.46 | 11.68 | – | 2.627"]}, "host_crystal": {"primitive_cell_Å": ["4.9192 0.0000 0.0000", "-2.4596 4.2602 0.0000", "0.0000 0.0000 5.4160"], "supercell_matrix": [[-2, 1, 0], [-2, -3, 0], [2, 1, 2]], "nearest_image_Å": 13, "means_over_directions_in_r²SCAN": {"optical_permittivity": 2.4, "static_permittivity": 4.5, "mean_longitudinal_optical_phonon_meV": 124}, "masses_of_one_band_and_valley_in_HSE06": {"electron": {"density_of_states": 0.49, "harmonic_mean": 0.49}, "hole": {"density_of_states": 4.2, "harmonic_mean": 3.0}}}, "notes_on_the_results": {"notes_with_values_in_HSE06_unless_they_name_another_method": ["This Hg_Si(-1) lies 0.12 eV above the lowest that was found at that charge, and so is metastable. The level between the two charges' lowest states is at 3.80 eV from the valence band's edge.", "In DD-r²SCAN an atom ended over 0.25 Å from its start, so the values are for another structure than HSE06's.", "In HISS an atom moves by over 0.6 Å, so one straight vibration describes the change only roughly.", "A level that involves a strongly relaxed state can depend on the cell. "]}, "run_times": ["HSE06 relaxation and search for lower electronic states in our DFT code, 4 runs (144 atoms): 16 to 24 s each on one H200.", "HSE06 in our DFT code: both charges' relaxations, the points of both curves, and the searches for lower electronic states (144 atoms): 148 s on one H200.", "HSE06 relaxation of the perfect supercell, and band edges in the primitive cell, in our DFT code (144 atoms): 15 s on one H200.", "HSE06 electron–phonon couplings with the band edges in our DFT code (144 atoms): 99 s on one H200.", "DD-r²SCAN in our DFT code: both charges' relaxations, the points of both curves, and the searches for lower electronic states (144 atoms): 246 s on one H200.", "DD-r²SCAN relaxation of the perfect supercell, and band edges in the primitive cell, in our DFT code (144 atoms): 14 s on one H200.", "HISS in our DFT code: both charges' relaxations, the points of both curves, and the searches for lower electronic states (144 atoms): 313 s on one H200.", "HISS relaxation of the perfect supercell, and band edges in the primitive cell, in our DFT code (144 atoms): 24 s on one H200.", "r²SCAN in our DFT code: both charges' relaxations, the points of both curves, and the searches for lower electronic states (144 atoms): 530 s on 32 vCPUs (AMD EPYC).", "r²SCAN relaxation of the perfect supercell, and band edges in the primitive cell, in our DFT code (144 atoms): 10 s on 32 vCPUs (AMD EPYC)."]}